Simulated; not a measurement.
{"material": "amorphous Hf₀.₉In₀.₁O₁.₉₅ on GaN", "family": "amorphous insulators on GaN and silicon carbide", "design": {"channel": "GaN", "host": "Hf", "guest": "In", "share": 0.1, "nitrogen": 0}, "what": "one periodic stack of partly crystallised Hf₀.₉In₀.₁O₁.₉₅ and GaN(0001), with two interfaces", "formula": "Ga120Hf32In4H18N120O79", "method": "Quenched from the melt with the learned potential PET-MAD, and partly relaxed in r²SCAN with the channel's inner planes held. The barriers use this stack's line-up, HSE06 edges for the channel, and dielectric-dependent PBE0 edges for the vibrating glass. The channel is two mirrored halves, whose backs are capped with hydrogen and face each other across a gap.", "check_against_measurements": {"summary": "Barriers for holes were compared with 18 photoemission values from three groups, mostly of simple oxides on GaN. A change of insulator within one group's values was 0.63 eV off, against 1.03 eV for predicting no change, but among the metal oxides alone it was hardly better than predicting no change. Barriers for electrons failed the same check (1.6 eV off, no better than no change), and oxynitrides, the interface's own dipole and the other properties are unchecked.", "properties": {"barrier for holes": {"bar": "missed, with an error in a change of 0.63 eV, where 0.5 was allowed and predicting no change gives 1.03", "least_change_taken_as_resolved": "0.65 eV"}}, "failed": {"barrier for electrons": "an error in a change of 1.63 eV, against a bar of 0.50 and 1.60 for predicting no change"}}, "known_limit": "Against 12 measured cases on GaN and SiC, ten of this method's conduction edges were within about 0.8 eV, as often high as low. MgO's was about 3 eV too low, and that of an oxide of Al and Ti 1.5 eV too high. So a change in the barrier for electrons between insulators was no better than predicting none.", "caveats": ["By our own rule, a cell is partly crystallised if its cations' strongest Bragg peak is over half a perfect crystal's. Glassy ones have 0.15 to 0.4 of it, and some lie between.", "The hybrid's gaps of these glasses can miss those of real films by about 2 eV either way. Silica's is 9.9 eV against a measured 8.9 (Afanas'ev and Stesmans, 2000), and MgO's barriers on GaN are 2.3 eV for holes and 0.1 for electrons, against a measured 1.2 and 2.8 (Supardan and colleagues, 2019)."], "against_photoemission": "This very pair wasn't compared. In the check's HfO₂ on GaN, the barrier for holes is 0.31 eV above the median of 2 series of measurements (whose values span 1.3 eV). This design may miss by another amount.", "quench_ps": 13.8, "partly_crystallised": true, "strongest_bragg_peak_of_the_cations": 0.529, "barriers_ev": {"electrons": 1.193, "holes": 1.355}, "r2scan_gap_at_one_k_point_ev": 2.351, "largest_force_left_ev_angstrom": 0.07, "structure_from_learned_potential": {"lattice_angstrom": [[9.567, 5.524, 0.0], [-9.567, 5.524, 0.0], [0.0, 0.0, 44.378]], "sites_fractional": [["Ga", 0.9939, 0.4958, 0.6327], ["Ga", 0.1558, 0.8316, 0.6339], ["Ga", 0.9947, 0.0016, 0.6328], ["Ga", 0.1643, 0.3335, 0.6309], ["Ga", 0.3244, 0.6679, 0.6322], ["Ga", 0.3219, 0.1591, 0.6295], ["Ga", 0.4956, 0.4995, 0.6296], ["Ga", 0.6586, 0.832, 0.6325], ["Ga", 0.4972, 0.0032, 0.6325], ["Ga", 0.6625, 0.332, 0.6322], ["Ga", 0.8273, 0.6696, 0.6337], ["Ga", 0.8284, 0.1672, 0.633], ["N", 0.1572, 0.6656, 0.6182], ["N", 0.3265, 0.9923, 0.6181], ["N", 0.1589, 0.1649, 0.6165], ["N", 0.3305, 0.5041, 0.6176], ["N", 0.494, 0.8342, 0.618], ["N", 0.4943, 0.33, 0.6172], ["N", 0.6627, 0.6682, 0.6174], ["N", 0.8253, 0.9991, 0.6189], ["N", 0.6632, 0.1669, 0.6175], ["N", 0.8282, 0.5019, 0.6194], ["N", 0.9932, 0.8334, 0.6179], ["N", 0.9943, 0.3311, 0.6172], ["Ga", 0.1653, 0.6667, 0.5742], ["Ga", 0.3322, 0.9978, 0.5739], ["Ga", 0.165, 0.1661, 0.5732], ["Ga", 0.3327, 0.5008, 0.5735], ["Ga", 0.4995, 0.8335, 0.574], ["Ga", 0.4998, 0.3327, 0.5734], ["Ga", 0.6673, 0.6676, 0.5736], ["Ga", 0.8324, 0.0, 0.5744], ["Ga", 0.6665, 0.1665, 0.5737], ["Ga", 0.833, 0.5007, 0.5745], ["Ga", 0.9993, 0.8333, 0.5742], ["Ga", 0.9988, 0.3328, 0.5737], ["N", 0.0, 0.5, 0.5593], ["N", 0.1667, 0.8333, 0.5593], ["N", 0.0, 0.0, 0.5593], ["N", 0.1667, 0.3333, 0.5593], ["N", 0.3333, 0.6667, 0.5593], ["N", 0.3333, 0.1667, 0.5593], ["N", 0.5, 0.5, 0.5593], ["N", 0.6667, 0.8333, 0.5593], ["N", 0.5, 0.0, 0.5593], ["N", 0.6667, 0.3333, 0.5593], ["N", 0.8333, 0.6667, 0.5593], ["N", 0.8333, 0.1667, 0.5593], ["Ga", 0.0, 0.5, 0.5152], ["Ga", 0.1667, 0.8333, 0.5152], ["Ga", 0.0, 0.0, 0.5152], ["Ga", 0.1667, 0.3333, 0.5152], ["Ga", 0.3333, 0.6667, 0.5152], ["Ga", 0.3333, 0.1667, 0.5152], ["Ga", 0.5, 0.5, 0.5152], ["Ga", 0.6667, 0.8333, 0.5152], ["Ga", 0.5, 0.0, 0.5152], ["Ga", 0.6667, 0.3333, 0.5152], ["Ga", 0.8333, 0.6667, 0.5152], ["Ga", 0.8333, 0.1667, 0.5152], ["N", 0.1667, 0.6667, 0.5008], ["N", 0.3333, 1.0, 0.5008], ["N", 0.1667, 0.1667, 0.5008], ["N", 0.3333, 0.5, 0.5008], ["N", 0.5, 0.8333, 0.5008], ["N", 0.5, 0.3333, 0.5008], ["N", 0.6667, 0.6667, 0.5008], ["N", 0.8333, 1.0, 0.5008], ["N", 0.6667, 0.1667, 0.5008], ["N", 0.8333, 0.5, 0.5008], ["N", 0.0, 0.8333, 0.5008], ["N", 1.0, 0.3333, 0.5008], ["Ga", 0.1667, 0.6667, 0.4567], ["Ga", 0.3333, 1.0, 0.4567], ["Ga", 0.1667, 0.1667, 0.4567], ["Ga", 0.3333, 0.5, 0.4567], ["Ga", 0.5, 0.8333, 0.4567], ["Ga", 0.5, 0.3333, 0.4567], ["Ga", 0.6667, 0.6667, 0.4567], ["Ga", 0.8333, 1.0, 0.4567], ["Ga", 0.6667, 0.1667, 0.4567], ["Ga", 0.8333, 0.5, 0.4567], ["Ga", 0.0, 0.8333, 0.4567], ["Ga", 1.0, 0.3333, 0.4567], ["N", 0.0, 0.5, 0.4422], ["N", 0.1667, 0.8333, 0.4422], ["N", 0.0, 0.0, 0.4422], ["N", 0.1667, 0.3333, 0.4422], ["N", 0.3333, 0.6667, 0.4422], ["N", 0.3333, 0.1667, 0.4422], ["N", 0.5, 0.5, 0.4422], ["N", 0.6667, 0.8333, 0.4422], ["N", 0.5, 0.0, 0.4422], ["N", 0.6667, 0.3333, 0.4422], ["N", 0.8333, 0.6667, 0.4422], ["N", 0.8333, 0.1667, 0.4422], ["Ga", 0.0, 0.5, 0.3981], ["Ga", 0.1667, 0.8333, 0.3981], ["Ga", 0.0, 0.0, 0.3981], ["Ga", 0.1667, 0.3333, 0.3981], ["Ga", 0.3333, 0.6667, 0.3981], ["Ga", 0.3333, 0.1667, 0.3981], ["Ga", 0.5, 0.5, 0.3981], ["Ga", 0.6667, 0.8333, 0.3981], ["Ga", 0.5, 0.0, 0.3981], ["Ga", 0.6667, 0.3333, 0.3981], ["Ga", 0.8333, 0.6667, 0.3981], ["Ga", 0.8333, 0.1667, 0.3981], ["N", 0.1667, 0.6667, 0.3837], ["N", 0.3333, 1.0, 0.3837], ["N", 0.1667, 0.1667, 0.3837], ["N", 0.3333, 0.5, 0.3837], ["N", 0.5, 0.8333, 0.3837], ["N", 0.5, 0.3333, 0.3837], ["N", 0.6667, 0.6667, 0.3837], ["N", 0.8333, 1.0, 0.3837], ["N", 0.6667, 0.1667, 0.3837], ["N", 0.8333, 0.5, 0.3837], ["N", 0.0, 0.8333, 0.3837], ["N", 1.0, 0.3333, 0.3837], ["H", 0.3333, 1.0, 0.3607], ["H", 0.1667, 0.1667, 0.3607], ["H", 0.3333, 0.5, 0.3607], ["H", 0.5, 0.8333, 0.3607], ["H", 0.6667, 0.6667, 0.3607], ["H", 0.6667, 0.1667, 0.3607], ["H", 0.8333, 0.5, 0.3607], ["H", 0.0, 0.8333, 0.3607], ["H", 1.0, 0.3333, 0.3607], ["Ga", 0.0114, 0.4996, 0.001], ["Ga", 0.1685, 0.8299, 0.0013], ["Ga", 0.0062, 0.0003, 0.0017], ["Ga", 0.1714, 0.3309, 0.0007], ["Ga", 0.3384, 0.6623, 0.0003], ["Ga", 0.3407, 0.1671, 0.001], ["Ga", 0.5058, 0.4974, 0.9993], ["Ga", 0.673, 0.8301, 0.9999], ["Ga", 0.5047, 0.9975, 0.9998], ["Ga", 0.6791, 0.3382, 0.0002], ["Ga", 0.8385, 0.666, 0.0001], ["Ga", 0.8331, 0.1653, 0.998], ["N", 0.1741, 0.665, 0.0155], ["N", 0.338, 0.9991, 0.0142], ["N", 0.1731, 0.166, 0.0152], ["N", 0.3388, 0.497, 0.0144], ["N", 0.5055, 0.8304, 0.0141], ["N", 0.5086, 0.3333, 0.0144], ["N", 0.6708, 0.6631, 0.0148], ["N", 0.8371, 0.0006, 0.0136], ["N", 0.668, 0.1667, 0.0142], ["N", 0.8444, 0.5023, 0.0147], ["N", 0.0033, 0.8325, 0.0152], ["N", 0.0019, 0.3281, 0.0141], ["Ga", 0.1676, 0.6662, 0.0589], ["Ga", 0.3343, 0.0, 0.0584], ["Ga", 0.1676, 0.1669, 0.0589], ["Ga", 0.3344, 0.4999, 0.0584], ["Ga", 0.5006, 0.8327, 0.0582], ["Ga", 0.5014, 0.3338, 0.0583], ["Ga", 0.6672, 0.6662, 0.0584], ["Ga", 0.8335, 0.0005, 0.058], ["Ga", 0.6668, 0.1668, 0.0582], ["Ga", 0.8348, 0.5006, 0.0586], ["Ga", 0.0003, 0.8331, 0.0588], ["Ga", 0.9996, 0.332, 0.0582], ["N", 0.0, 0.5, 0.0729], ["N", 0.1667, 0.8333, 0.0729], ["N", 0.0, 0.0, 0.0729], ["N", 0.1667, 0.3333, 0.0729], ["N", 0.3333, 0.6667, 0.0729], ["N", 0.3333, 0.1667, 0.0729], ["N", 0.5, 0.5, 0.0729], ["N", 0.6667, 0.8333, 0.0729], ["N", 0.5, 0.0, 0.0729], ["N", 0.6667, 0.3333, 0.0729], ["N", 0.8333, 0.6667, 0.0729], ["N", 0.8333, 0.1667, 0.0729], ["Ga", 0.0, 0.5, 0.117], ["Ga", 0.1667, 0.8333, 0.117], ["Ga", 0.0, 0.0, 0.117], ["Ga", 0.1667, 0.3333, 0.117], ["Ga", 0.3333, 0.6667, 0.117], ["Ga", 0.3333, 0.1667, 0.117], ["Ga", 0.5, 0.5, 0.117], ["Ga", 0.6667, 0.8333, 0.117], ["Ga", 0.5, 0.0, 0.117], ["Ga", 0.6667, 0.3333, 0.117], ["Ga", 0.8333, 0.6667, 0.117], ["Ga", 0.8333, 0.1667, 0.117], ["N", 0.1667, 0.6667, 0.1315], ["N", 0.3333, 1.0, 0.1315], ["N", 0.1667, 0.1667, 0.1315], ["N", 0.3333, 0.5, 0.1315], ["N", 0.5, 0.8333, 0.1315], ["N", 0.5, 0.3333, 0.1315], ["N", 0.6667, 0.6667, 0.1315], ["N", 0.8333, 1.0, 0.1315], ["N", 0.6667, 0.1667, 0.1315], ["N", 0.8333, 0.5, 0.1315], ["N", 0.0, 0.8333, 0.1315], ["N", 1.0, 0.3333, 0.1315], ["Ga", 0.1667, 0.6667, 0.1756], ["Ga", 0.3333, 1.0, 0.1756], ["Ga", 0.1667, 0.1667, 0.1756], ["Ga", 0.3333, 0.5, 0.1756], ["Ga", 0.5, 0.8333, 0.1756], ["Ga", 0.5, 0.3333, 0.1756], ["Ga", 0.6667, 0.6667, 0.1756], ["Ga", 0.8333, 1.0, 0.1756], ["Ga", 0.6667, 0.1667, 0.1756], ["Ga", 0.8333, 0.5, 0.1756], ["Ga", 0.0, 0.8333, 0.1756], ["Ga", 1.0, 0.3333, 0.1756], ["N", 0.0, 0.5, 0.19], ["N", 0.1667, 0.8333, 0.19], ["N", 0.0, 0.0, 0.19], ["N", 0.1667, 0.3333, 0.19], ["N", 0.3333, 0.6667, 0.19], ["N", 0.3333, 0.1667, 0.19], ["N", 0.5, 0.5, 0.19], ["N", 0.6667, 0.8333, 0.19], ["N", 0.5, 0.0, 0.19], ["N", 0.6667, 0.3333, 0.19], ["N", 0.8333, 0.6667, 0.19], ["N", 0.8333, 0.1667, 0.19], ["Ga", 0.0, 0.5, 0.2341], ["Ga", 0.1667, 0.8333, 0.2341], ["Ga", 0.0, 0.0, 0.2341], ["Ga", 0.1667, 0.3333, 0.2341], ["Ga", 0.3333, 0.6667, 0.2341], ["Ga", 0.3333, 0.1667, 0.2341], ["Ga", 0.5, 0.5, 0.2341], ["Ga", 0.6667, 0.8333, 0.2341], ["Ga", 0.5, 0.0, 0.2341], ["Ga", 0.6667, 0.3333, 0.2341], ["Ga", 0.8333, 0.6667, 0.2341], ["Ga", 0.8333, 0.1667, 0.2341], ["N", 0.1667, 0.6667, 0.2485], ["N", 0.3333, 1.0, 0.2485], ["N", 0.1667, 0.1667, 0.2485], ["N", 0.3333, 0.5, 0.2485], ["N", 0.5, 0.8333, 0.2485], ["N", 0.5, 0.3333, 0.2485], ["N", 0.6667, 0.6667, 0.2485], ["N", 0.8333, 1.0, 0.2485], ["N", 0.6667, 0.1667, 0.2485], ["N", 0.8333, 0.5, 0.2485], ["N", 0.0, 0.8333, 0.2485], ["N", 1.0, 0.3333, 0.2485], ["H", 0.3333, 1.0, 0.2715], ["H", 0.1667, 0.1667, 0.2715], ["H", 0.3333, 0.5, 0.2715], ["H", 0.5, 0.8333, 0.2715], ["H", 0.6667, 0.6667, 0.2715], ["H", 0.6667, 0.1667, 0.2715], ["H", 0.8333, 0.5, 0.2715], ["H", 0.0, 0.8333, 0.2715], ["H", 1.0, 0.3333, 0.2715], ["Hf", 0.0176, 0.3164, 0.6975], ["O", 0.583, 0.5532, 0.8462], ["O", 0.4875, 0.7689, 0.7798], ["O", 0.8466, 0.3088, 0.7305], ["Hf", 0.5297, 0.3307, 0.9338], ["O", 0.4758, 0.679, 0.7245], ["In", 0.155, 0.3831, 0.8215], ["Hf", 0.3989, 0.4157, 0.8711], ["Hf", 0.3151, 0.6319, 0.7559], ["O", 0.9786, 0.6851, 0.7317], ["O", 0.3507, 0.1923, 0.959], ["O", 0.4855, 0.2685, 0.8486], ["O", 0.8293, 0.1893, 0.6752], ["O", 0.2847, 0.2383, 0.7767], ["O", 0.2357, 0.0288, 0.8547], ["O", 0.2715, 0.2957, 0.8379], ["Hf", 0.9705, 0.4218, 0.7652], ["O", 0.7661, 0.1435, 0.8825], ["O", 0.7155, 0.239, 0.8338], ["O", 0.6906, 0.8108, 0.9589], ["O", 0.1011, 0.2591, 0.9066], ["O", 0.6132, 0.8007, 0.6744], ["O", 0.0396, 0.2967, 0.7805], ["O", 0.9682, 0.7632, 0.7887], ["O", 0.7122, 0.7509, 0.7923], ["O", 0.3411, 0.5659, 0.8491], ["Hf", 0.6478, 0.367, 0.8169], ["O", 0.1794, 0.7474, 0.853], ["Hf", 0.7498, 0.5951, 0.8771], ["O", 0.4745, 0.9788, 0.8576], ["O", 0.9436, 0.7028, 0.9054], ["O", 0.3253, 0.5147, 0.7895], ["O", 0.8179, 0.4683, 0.7806], ["Hf", 0.6321, 0.6503, 0.7], ["Hf", 0.4772, 0.3306, 0.7565], ["O", 0.9958, 0.2681, 0.8542], ["Hf", 0.7829, 0.6297, 0.7622], ["O", 0.0389, 0.9881, 0.9014], ["Hf", 0.4546, 0.2987, 0.6907], ["O", 0.1777, 0.8115, 0.961], ["O", 0.0302, 0.4972, 0.959], ["Hf", 0.3235, 0.8167, 0.9364], ["O", 0.8178, 0.9966, 0.9171], ["Hf", 0.0808, 0.1368, 0.7612], ["O", 0.2814, 0.9276, 0.9039], ["O", 0.7127, 0.7258, 0.903], ["O", 0.7686, 0.4349, 0.8974], ["Hf", 0.1563, 0.8351, 0.7594], ["O", 0.1267, 0.4913, 0.7303], ["O", 0.5937, 0.4904, 0.7879], ["Hf", 0.6814, 0.9127, 0.7634], ["Hf", 0.9756, 0.8555, 0.7014], ["Hf", 0.5079, 0.6407, 0.8133], ["O", 0.8301, 0.9809, 0.845], ["Hf", 0.667, 0.0527, 0.9259], ["O", 0.3106, 0.7041, 0.6731], ["Hf", 0.1617, 0.4616, 0.9263], ["O", 0.8601, 0.6755, 0.9584], ["O", 0.9964, 0.4799, 0.6741], ["O", 0.5557, 0.166, 0.9147], ["O", 0.1741, 0.3223, 0.959], ["O", 0.2362, 0.6593, 0.9051], ["Hf", 0.9034, 0.8953, 0.8138], ["O", 0.6383, 0.5082, 0.7301], ["Hf", 0.1028, 0.8559, 0.8777], ["Hf", 0.3667, 0.7553, 0.8679], ["O", 0.5253, 0.0154, 0.6749], ["Hf", 0.8801, 0.3616, 0.8634], ["O", 0.3375, 0.6487, 0.9577], ["O", 0.6284, 0.9922, 0.7274], ["O", 0.7085, 0.3826, 0.9581], ["O", 0.6422, 0.3087, 0.6739], ["O", 0.3423, 0.23, 0.9025], ["Hf", 0.8667, 0.8422, 0.9323], ["O", 0.6798, 0.0315, 0.795], ["O", 0.9905, 0.4363, 0.9035], ["O", 0.5167, 0.4894, 0.9578], ["O", 0.527, 0.2196, 0.7259], ["O", 0.2967, 0.7951, 0.7312], ["O", 0.012, 0.4611, 0.8244], ["O", 0.8847, 0.9915, 0.7738], ["O", 0.499, 0.2168, 0.7915], ["In", 0.5241, 0.659, 0.9309], ["O", 0.8214, 0.5112, 0.8432], ["Hf", 0.4745, 0.8385, 0.6981], ["O", 0.0248, 0.0034, 0.9597], ["Hf", 0.1755, 0.1634, 0.9339], ["O", 0.3116, 0.1437, 0.6701], ["O", 0.3604, 0.336, 0.7235], ["Hf", 0.6743, 0.1845, 0.704], ["O", 0.349, 0.4994, 0.907], ["O", 0.1375, 0.6376, 0.7772], ["O", 0.9809, 0.9891, 0.6736], ["O", 0.0189, 0.1771, 0.7243], ["O", 0.5646, 0.4622, 0.8996], ["Hf", 0.8921, 0.5247, 0.9335], ["Hf", 0.3002, 0.1357, 0.814], ["O", 0.5122, 0.4905, 0.6714], ["In", 0.0239, 0.6509, 0.8193], ["O", 0.7897, 0.1612, 0.9582], ["Hf", 0.4204, 0.1067, 0.8794], ["O", 0.1653, 0.3414, 0.6713], ["O", 0.9291, 0.7847, 0.8494], ["O", 0.8079, 0.6916, 0.6757], ["O", 0.0872, 0.058, 0.8078], ["O", 0.5003, 0.9659, 0.9583], ["O", 0.1031, 0.969, 0.7388], ["O", 0.5438, 0.8062, 0.8399], ["Hf", 0.6654, 0.0271, 0.8386], ["O", 0.7882, 0.783, 0.7306], ["Hf", 0.939, 0.1032, 0.882], ["In", 0.1199, 0.6539, 0.6988], ["O", 0.2597, 0.9552, 0.7924], ["O", 0.11, 0.8145, 0.6757], ["O", 0.5031, 0.8403, 0.907]]}, "structure_after_r2scan": {"lattice_angstrom": [[9.567, 5.524, 0.0], [-9.567, 5.524, 0.0], [0.0, 0.0, 44.378]], "sites_fractional": [["Ga", 0.9935, 0.4967, 0.6326], ["Ga", 0.1552, 0.8323, 0.6339], ["Ga", 0.9942, 0.0025, 0.6328], ["Ga", 0.1637, 0.3342, 0.6309], ["Ga", 0.3237, 0.6693, 0.6321], ["Ga", 0.3216, 0.1597, 0.6295], ["Ga", 0.4953, 0.5001, 0.6297], ["Ga", 0.6574, 0.8322, 0.6325], ["Ga", 0.4969, 0.0037, 0.6325], ["Ga", 0.6621, 0.3324, 0.6322], ["Ga", 0.8269, 0.671, 0.6339], ["Ga", 0.8282, 0.1683, 0.633], ["N", 0.1566, 0.6666, 0.618], ["N", 0.3261, 0.9931, 0.618], ["N", 0.1589, 0.1659, 0.6165], ["N", 0.3303, 0.5052, 0.6177], ["N", 0.4935, 0.835, 0.6179], ["N", 0.4941, 0.3308, 0.6172], ["N", 0.6621, 0.6688, 0.6175], ["N", 0.8246, 0.9997, 0.6189], ["N", 0.663, 0.1676, 0.6175], ["N", 0.8276, 0.5029, 0.6195], ["N", 0.9927, 0.8343, 0.6179], ["N", 0.9939, 0.3321, 0.6172], ["Ga", 0.1651, 0.667, 0.5741], ["Ga", 0.3323, 0.9979, 0.5739], ["Ga", 0.1651, 0.1663, 0.5732], ["Ga", 0.3328, 0.5011, 0.5736], ["Ga", 0.4993, 0.8336, 0.574], ["Ga", 0.4997, 0.3328, 0.5734], ["Ga", 0.6671, 0.6677, 0.5737], ["Ga", 0.8323, 0.0002, 0.5744], ["Ga", 0.6666, 0.1667, 0.5738], ["Ga", 0.8329, 0.501, 0.5746], ["Ga", 0.9992, 0.8334, 0.5742], ["Ga", 0.9989, 0.3331, 0.5737], ["N", 0.0, 0.5, 0.5593], ["N", 0.1667, 0.8333, 0.5593], ["N", 0.0, 0.0, 0.5593], ["N", 0.1667, 0.3333, 0.5593], ["N", 0.3333, 0.6667, 0.5593], ["N", 0.3333, 0.1667, 0.5593], ["N", 0.5, 0.5, 0.5593], ["N", 0.6667, 0.8333, 0.5593], ["N", 0.5, 0.0, 0.5593], ["N", 0.6667, 0.3333, 0.5593], ["N", 0.8333, 0.6667, 0.5593], ["N", 0.8333, 0.1667, 0.5593], ["Ga", 0.0, 0.5, 0.5152], ["Ga", 0.1667, 0.8333, 0.5152], ["Ga", 0.0, 0.0, 0.5152], ["Ga", 0.1667, 0.3333, 0.5152], ["Ga", 0.3333, 0.6667, 0.5152], ["Ga", 0.3333, 0.1667, 0.5152], ["Ga", 0.5, 0.5, 0.5152], ["Ga", 0.6667, 0.8333, 0.5152], ["Ga", 0.5, 0.0, 0.5152], ["Ga", 0.6667, 0.3333, 0.5152], ["Ga", 0.8333, 0.6667, 0.5152], ["Ga", 0.8333, 0.1667, 0.5152], ["N", 0.1667, 0.6667, 0.5008], ["N", 0.3333, 1.0, 0.5008], ["N", 0.1667, 0.1667, 0.5008], ["N", 0.3333, 0.5, 0.5008], ["N", 0.5, 0.8333, 0.5008], ["N", 0.5, 0.3333, 0.5008], ["N", 0.6667, 0.6667, 0.5008], ["N", 0.8333, 1.0, 0.5008], ["N", 0.6667, 0.1667, 0.5008], ["N", 0.8333, 0.5, 0.5008], ["N", 0.0, 0.8333, 0.5008], ["N", 1.0, 0.3333, 0.5008], ["Ga", 0.1667, 0.6667, 0.4567], ["Ga", 0.3333, 1.0, 0.4567], ["Ga", 0.1667, 0.1667, 0.4567], ["Ga", 0.3333, 0.5, 0.4567], ["Ga", 0.5, 0.8333, 0.4567], ["Ga", 0.5, 0.3333, 0.4567], ["Ga", 0.6667, 0.6667, 0.4567], ["Ga", 0.8333, 1.0, 0.4567], ["Ga", 0.6667, 0.1667, 0.4567], ["Ga", 0.8333, 0.5, 0.4567], ["Ga", 0.0, 0.8333, 0.4567], ["Ga", 1.0, 0.3333, 0.4567], ["N", 0.0, 0.5, 0.4422], ["N", 0.1667, 0.8333, 0.4422], ["N", 0.0, 0.0, 0.4422], ["N", 0.1667, 0.3333, 0.4422], ["N", 0.3333, 0.6667, 0.4422], ["N", 0.3333, 0.1667, 0.4422], ["N", 0.5, 0.5, 0.4422], ["N", 0.6667, 0.8333, 0.4422], ["N", 0.5, 0.0, 0.4422], ["N", 0.6667, 0.3333, 0.4422], ["N", 0.8333, 0.6667, 0.4422], ["N", 0.8333, 0.1667, 0.4422], ["Ga", 0.0, 0.5, 0.3981], ["Ga", 0.1667, 0.8333, 0.3981], ["Ga", 0.0, 0.0, 0.3981], ["Ga", 0.1667, 0.3333, 0.3981], ["Ga", 0.3333, 0.6667, 0.3981], ["Ga", 0.3333, 0.1667, 0.3981], ["Ga", 0.5, 0.5, 0.3981], ["Ga", 0.6667, 0.8333, 0.3981], ["Ga", 0.5, 0.0, 0.3981], ["Ga", 0.6667, 0.3333, 0.3981], ["Ga", 0.8333, 0.6667, 0.3981], ["Ga", 0.8333, 0.1667, 0.3981], ["N", 0.1667, 0.6667, 0.3837], ["N", 0.3333, 1.0, 0.3837], ["N", 0.1667, 0.1667, 0.3837], ["N", 0.3333, 0.5, 0.3837], ["N", 0.5, 0.8333, 0.3837], ["N", 0.5, 0.3333, 0.3837], ["N", 0.6667, 0.6667, 0.3837], ["N", 0.8333, 1.0, 0.3837], ["N", 0.6667, 0.1667, 0.3837], ["N", 0.8333, 0.5, 0.3837], ["N", 0.0, 0.8333, 0.3837], ["N", 1.0, 0.3333, 0.3837], ["H", 0.3333, 1.0, 0.3607], ["H", 0.1667, 0.1667, 0.3607], ["H", 0.3333, 0.5, 0.3607], ["H", 0.5, 0.8333, 0.3607], ["H", 0.6667, 0.6667, 0.3607], ["H", 0.6667, 0.1667, 0.3607], ["H", 0.8333, 0.5, 0.3607], ["H", 0.0, 0.8333, 0.3607], ["H", 1.0, 0.3333, 0.3607], ["Ga", 0.0124, 0.5011, 0.0007], ["Ga", 0.1698, 0.8313, 0.001], ["Ga", 0.0067, 0.0014, 0.0015], ["Ga", 0.1724, 0.3323, 0.0007], ["Ga", 0.3394, 0.6639, 0.0003], ["Ga", 0.3409, 0.1681, 0.001], ["Ga", 0.5068, 0.4991, 0.9993], ["Ga", 0.674, 0.8313, 0.9998], ["Ga", 0.5059, 0.9989, 0.9999], ["Ga", 0.6801, 0.3397, 0.9999], ["Ga", 0.8394, 0.6674, 0.9999], ["Ga", 0.8342, 0.1667, 0.9979], ["N", 0.1752, 0.6665, 0.0154], ["N", 0.3391, 0.0004, 0.0142], ["N", 0.1737, 0.1672, 0.0151], ["N", 0.3397, 0.4984, 0.0144], ["N", 0.5068, 0.832, 0.0141], ["N", 0.5096, 0.3345, 0.0142], ["N", 0.6721, 0.6644, 0.0147], ["N", 0.8381, 0.002, 0.0137], ["N", 0.6694, 0.1683, 0.014], ["N", 0.8454, 0.5036, 0.0144], ["N", 0.0045, 0.8339, 0.015], ["N", 0.0031, 0.3297, 0.0139], ["Ga", 0.1677, 0.6665, 0.0588], ["Ga", 0.3343, 0.0002, 0.0583], ["Ga", 0.1676, 0.1669, 0.0588], ["Ga", 0.3344, 0.5, 0.0584], ["Ga", 0.5008, 0.833, 0.0582], ["Ga", 0.5016, 0.334, 0.0583], ["Ga", 0.6672, 0.6662, 0.0584], ["Ga", 0.8336, 0.0006, 0.058], ["Ga", 0.6669, 0.167, 0.0581], ["Ga", 0.835, 0.5008, 0.0584], ["Ga", 0.0003, 0.8331, 0.0587], ["Ga", 0.9998, 0.3323, 0.0581], ["N", 0.0, 0.5, 0.0729], ["N", 0.1667, 0.8333, 0.0729], ["N", 0.0, 0.0, 0.0729], ["N", 0.1667, 0.3333, 0.0729], ["N", 0.3333, 0.6667, 0.0729], ["N", 0.3333, 0.1667, 0.0729], ["N", 0.5, 0.5, 0.0729], ["N", 0.6667, 0.8333, 0.0729], ["N", 0.5, 0.0, 0.0729], ["N", 0.6667, 0.3333, 0.0729], ["N", 0.8333, 0.6667, 0.0729], ["N", 0.8333, 0.1667, 0.0729], ["Ga", 0.0, 0.5, 0.117], ["Ga", 0.1667, 0.8333, 0.117], ["Ga", 0.0, 0.0, 0.117], ["Ga", 0.1667, 0.3333, 0.117], ["Ga", 0.3333, 0.6667, 0.117], ["Ga", 0.3333, 0.1667, 0.117], ["Ga", 0.5, 0.5, 0.117], ["Ga", 0.6667, 0.8333, 0.117], ["Ga", 0.5, 0.0, 0.117], ["Ga", 0.6667, 0.3333, 0.117], ["Ga", 0.8333, 0.6667, 0.117], ["Ga", 0.8333, 0.1667, 0.117], ["N", 0.1667, 0.6667, 0.1315], ["N", 0.3333, 1.0, 0.1315], ["N", 0.1667, 0.1667, 0.1315], ["N", 0.3333, 0.5, 0.1315], ["N", 0.5, 0.8333, 0.1315], ["N", 0.5, 0.3333, 0.1315], ["N", 0.6667, 0.6667, 0.1315], ["N", 0.8333, 1.0, 0.1315], ["N", 0.6667, 0.1667, 0.1315], ["N", 0.8333, 0.5, 0.1315], ["N", 0.0, 0.8333, 0.1315], ["N", 1.0, 0.3333, 0.1315], ["Ga", 0.1667, 0.6667, 0.1756], ["Ga", 0.3333, 1.0, 0.1756], ["Ga", 0.1667, 0.1667, 0.1756], ["Ga", 0.3333, 0.5, 0.1756], ["Ga", 0.5, 0.8333, 0.1756], ["Ga", 0.5, 0.3333, 0.1756], ["Ga", 0.6667, 0.6667, 0.1756], ["Ga", 0.8333, 1.0, 0.1756], ["Ga", 0.6667, 0.1667, 0.1756], ["Ga", 0.8333, 0.5, 0.1756], ["Ga", 0.0, 0.8333, 0.1756], ["Ga", 1.0, 0.3333, 0.1756], ["N", 0.0, 0.5, 0.19], ["N", 0.1667, 0.8333, 0.19], ["N", 0.0, 0.0, 0.19], ["N", 0.1667, 0.3333, 0.19], ["N", 0.3333, 0.6667, 0.19], ["N", 0.3333, 0.1667, 0.19], ["N", 0.5, 0.5, 0.19], ["N", 0.6667, 0.8333, 0.19], ["N", 0.5, 0.0, 0.19], ["N", 0.6667, 0.3333, 0.19], ["N", 0.8333, 0.6667, 0.19], ["N", 0.8333, 0.1667, 0.19], ["Ga", 0.0, 0.5, 0.2341], ["Ga", 0.1667, 0.8333, 0.2341], ["Ga", 0.0, 0.0, 0.2341], ["Ga", 0.1667, 0.3333, 0.2341], ["Ga", 0.3333, 0.6667, 0.2341], ["Ga", 0.3333, 0.1667, 0.2341], ["Ga", 0.5, 0.5, 0.2341], ["Ga", 0.6667, 0.8333, 0.2341], ["Ga", 0.5, 0.0, 0.2341], ["Ga", 0.6667, 0.3333, 0.2341], ["Ga", 0.8333, 0.6667, 0.2341], ["Ga", 0.8333, 0.1667, 0.2341], ["N", 0.1667, 0.6667, 0.2485], ["N", 0.3333, 1.0, 0.2485], ["N", 0.1667, 0.1667, 0.2485], ["N", 0.3333, 0.5, 0.2485], ["N", 0.5, 0.8333, 0.2485], ["N", 0.5, 0.3333, 0.2485], ["N", 0.6667, 0.6667, 0.2485], ["N", 0.8333, 1.0, 0.2485], ["N", 0.6667, 0.1667, 0.2485], ["N", 0.8333, 0.5, 0.2485], ["N", 0.0, 0.8333, 0.2485], ["N", 1.0, 0.3333, 0.2485], ["H", 0.3333, 1.0, 0.2715], ["H", 0.1667, 0.1667, 0.2715], ["H", 0.3333, 0.5, 0.2715], ["H", 0.5, 0.8333, 0.2715], ["H", 0.6667, 0.6667, 0.2715], ["H", 0.6667, 0.1667, 0.2715], ["H", 0.8333, 0.5, 0.2715], ["H", 0.0, 0.8333, 0.2715], ["H", 1.0, 0.3333, 0.2715], ["Hf", 0.0173, 0.3178, 0.6976], ["O", 0.5829, 0.5563, 0.8464], ["O", 0.4885, 0.7694, 0.7792], ["O", 0.8461, 0.3086, 0.7306], ["Hf", 0.5279, 0.3314, 0.9341], ["O", 0.4725, 0.6777, 0.7239], ["In", 0.156, 0.3866, 0.8217], ["Hf", 0.4001, 0.4168, 0.8712], ["Hf", 0.3151, 0.6339, 0.756], ["O", 0.9783, 0.6886, 0.7311], ["O", 0.349, 0.1917, 0.9591], ["O", 0.4873, 0.2698, 0.8483], ["O", 0.8292, 0.1911, 0.6751], ["O", 0.2854, 0.24, 0.7767], ["O", 0.2373, 0.0314, 0.8549], ["O", 0.2734, 0.2986, 0.838], ["Hf", 0.9701, 0.4234, 0.7651], ["O", 0.7689, 0.1475, 0.8825], ["O", 0.7186, 0.2407, 0.8332], ["O", 0.6925, 0.8131, 0.9589], ["O", 0.1025, 0.262, 0.9064], ["O", 0.6101, 0.8001, 0.6741], ["O", 0.0405, 0.2995, 0.7805], ["O", 0.9676, 0.7652, 0.7881], ["O", 0.7125, 0.7534, 0.7922], ["O", 0.3414, 0.569, 0.8491], ["Hf", 0.649, 0.3665, 0.8165], ["O", 0.183, 0.7516, 0.8528], ["Hf", 0.7502, 0.5963, 0.8768], ["O", 0.4773, 0.9832, 0.8573], ["O", 0.9443, 0.7069, 0.9052], ["O", 0.3251, 0.5166, 0.7895], ["O", 0.8176, 0.47, 0.7799], ["Hf", 0.6297, 0.6513, 0.7001], ["Hf", 0.4771, 0.3319, 0.7564], ["O", 0.9958, 0.2698, 0.8538], ["Hf", 0.7811, 0.6316, 0.7622], ["O", 0.0402, 0.991, 0.9011], ["Hf", 0.4555, 0.2992, 0.6906], ["O", 0.1805, 0.816, 0.9608], ["O", 0.0326, 0.5009, 0.9587], ["Hf", 0.3267, 0.8199, 0.9364], ["O", 0.8172, 0.9963, 0.9165], ["Hf", 0.0815, 0.14, 0.7612], ["O", 0.2847, 0.9283, 0.9035], ["O", 0.7124, 0.726, 0.9029], ["O", 0.775, 0.4393, 0.8966], ["Hf", 0.1557, 0.8379, 0.7593], ["O", 0.125, 0.4926, 0.7302], ["O", 0.5944, 0.492, 0.7879], ["Hf", 0.683, 0.914, 0.7632], ["Hf", 0.9743, 0.8589, 0.7014], ["Hf", 0.5077, 0.6425, 0.8134], ["O", 0.8322, 0.9832, 0.8449], ["Hf", 0.6695, 0.0559, 0.9257], ["O", 0.3092, 0.707, 0.6727], ["Hf", 0.1629, 0.4636, 0.9261], ["O", 0.8612, 0.677, 0.9583], ["O", 0.997, 0.4816, 0.674], ["O", 0.5583, 0.17, 0.9144], ["O", 0.1765, 0.3249, 0.9591], ["O", 0.2403, 0.662, 0.9051], ["Hf", 0.9044, 0.8983, 0.8135], ["O", 0.638, 0.5105, 0.7301], ["Hf", 0.1054, 0.8588, 0.8777], ["Hf", 0.3688, 0.7595, 0.8678], ["O", 0.5247, 0.0152, 0.6747], ["Hf", 0.8815, 0.3649, 0.863], ["O", 0.3404, 0.6523, 0.9579], ["O", 0.6281, 0.9924, 0.7272], ["O", 0.7087, 0.3835, 0.9577], ["O", 0.6421, 0.3085, 0.6738], ["O", 0.343, 0.2317, 0.9026], ["Hf", 0.8681, 0.8438, 0.9318], ["O", 0.6812, 0.0316, 0.7949], ["O", 0.9943, 0.44, 0.9031], ["O", 0.517, 0.491, 0.9578], ["O", 0.5279, 0.2215, 0.7259], ["O", 0.2971, 0.7975, 0.731], ["O", 0.0127, 0.4653, 0.8246], ["O", 0.8866, 0.993, 0.7736], ["O", 0.4991, 0.2178, 0.7912], ["In", 0.5257, 0.6619, 0.931], ["O", 0.8202, 0.5134, 0.8425], ["Hf", 0.4728, 0.8394, 0.6982], ["O", 0.0237, 0.0056, 0.9596], ["Hf", 0.1753, 0.1655, 0.9338], ["O", 0.3128, 0.1442, 0.6701], ["O", 0.3607, 0.3365, 0.7233], ["Hf", 0.6744, 0.1845, 0.7043], ["O", 0.352, 0.5013, 0.9072], ["O", 0.1369, 0.6402, 0.7769], ["O", 0.981, 0.9923, 0.6734], ["O", 0.0189, 0.1784, 0.7242], ["O", 0.5673, 0.46, 0.8992], ["Hf", 0.8937, 0.5268, 0.9331], ["Hf", 0.301, 0.1375, 0.8141], ["O", 0.5128, 0.4907, 0.6713], ["In", 0.0257, 0.6559, 0.8194], ["O", 0.7948, 0.1639, 0.9578], ["Hf", 0.4224, 0.1093, 0.8794], ["O", 0.1638, 0.3418, 0.6712], ["O", 0.9348, 0.7871, 0.8485], ["O", 0.8063, 0.6951, 0.6755], ["O", 0.0883, 0.0606, 0.8081], ["O", 0.5033, 0.9697, 0.9583], ["O", 0.1034, 0.9717, 0.7386], ["O", 0.5442, 0.8092, 0.8394], ["Hf", 0.6679, 0.0292, 0.8386], ["O", 0.7856, 0.7854, 0.7305], ["Hf", 0.9402, 0.1059, 0.8819], ["In", 0.1181, 0.6559, 0.6989], ["O", 0.258, 0.955, 0.7925], ["O", 0.107, 0.8153, 0.6755], ["O", 0.5064, 0.8451, 0.907]]}, "definitions": "The barrier for holes is the channel's valence edge less the insulator's, and that for electrons is the insulator's conduction edge less the channel's. By our own rule, the glass's valence edge passes over one filled level for every 20 anions, which in oxides usually puts it 0.2 to 0.7 eV under the highest, and with nitrogen can put it further. Its conduction edge passes over up to as many empty levels that are spread over fewer than ten atoms.", "run_times": ["r²SCAN and HSE06 on the channel's crystal (4 atoms): 11 s on 16 vCPUs (Intel Xeon).", "melt, quench and vibrations of the glass with PET-MAD, 6 runs (106 atoms): 1,585 to 1,782 s each on 4 vCPUs (AMD EPYC, Intel Xeon).", "r²SCAN relaxation of the glass in the DFT code, 6 runs (106 atoms): 212 to 595 s each on 16 vCPUs (AMD EPYC).", "levels of the glass in the DFT code, once with HSE06 and twice with dielectric-dependent PBE0, 6 runs (106 atoms): 540 to 1,050 s each on 16 vCPUs (AMD EPYC).", "melt and quench of the insulator on the channel with PET-MAD, 10 runs (283 atoms): 709 to 3,453 s each on 16 vCPUs (AMD EPYC, Intel Xeon).", "r²SCAN relaxation of the stack in the DFT code, 10 runs (373 atoms): 553 to 808 s each on 16 vCPUs (AMD EPYC, Intel Xeon)."]}